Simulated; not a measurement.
{"formula": "CoSbS", "space_group": "Pmn2_1", "property": "electric field gradients and quadrupole couplings", "method": {"name": "r²SCAN", "program": "dft", "known_error": "In our tests on 74 crystals, 83 quadrupole couplings of various elements lay typically 10% from the measured ones, and within 25% four times in five, though small ones can be far off."}, "notes": ["The gradients are for atoms at rest. Vzz is the tensor's principal value of largest size. A coupling is the size of eQVzz/h, for the isotope's tabulated quadrupole moment Q (Stone, IAEA, INDC(NDS)-0833, 2021).", "Spin–orbit coupling is left out, which can move the gradients at and beside Sb. In our tests it moved some heavy elements' by next to nothing, and Bi's in Bi₂Se₃ by over half.", "The remaining notes are on the crystal's structure and ground state.", "A real form can lie above another if it is made at high pressure or temperature. DFT can also misrank two forms, as r²SCAN puts rutile above anatase, and hcp Co above bcc."], "caution": "Some of these results are doubtful; see the notes after them.", "values": {"sites": {"Co": {"Vzz_1e21_V_per_m2": 1.73, "asymmetry": 0.91, "isotope": "59Co", "quadrupole_coupling_size_MHz": 17.5, "highest_NQR_line_MHz": 3.43}, "Sb": {"Vzz_1e21_V_per_m2": 37.2, "asymmetry": 0.21, "Vzz_axis": "towards a neighbouring S", "isotope": "121Sb", "quadrupole_coupling_size_MHz": 489, "highest_NQR_line_MHz": 145}, "S": {"Vzz_1e21_V_per_m2": 5.73, "asymmetry": 0.9, "isotope": "33S", "quadrupole_coupling_size_MHz": 9.62, "highest_NQR_line_MHz": 5.42}}}, "structure": {"cell": {"a": 3.624, "b": 4.844, "c": 5.817}, "sites": [["Co", "2a", 0, 0.2199, 0], ["Sb", "2a", 0, 0.4638, 0.3736], ["S", "2a", 0, 0.0433, 0.6351]], "relaxed_in": "r²SCAN", "starting_structure": "a measured one from the Crystallography Open Database"}, "ground_state": {"method": "r²SCAN", "program": "dft", "energy_above_hull_meV_per_atom": 10, "magnetic_order": "none"}, "notes_on_the_results": {"notes": ["By Löwdin's projections, Sb's p orbital along the axis of Vzz holds 0.81 electrons, and the two across it 1.16 each on average. These counts move charge from anions to cations, so they compare only between sites with like neighbours, and to about 0.03 electron. In our tests such counts followed large changes of a gradient, but not always those of about 10%.", "At Co and S, a coarser mesh of k-points may change the gradient by up to a quarter, or by 0.04 × 10²¹ V/m² where it is small.", "Where the asymmetry is near 1, Vzz's sign and axis say little.", "The remaining notes are on the crystal's structure and ground state.", "The crystal lies 10 meV per atom above another structure of this formula, a measured one (COD 9004094) in space group Pbca.", "The ground state's bands, in r²SCAN, touch or overlap only slightly, and that functional can close a real gap."]}, "run_times": {"this_property": ["r²SCAN single point with electric field gradients (6 atoms, 3,840 k-points): 20 s on 16 vCPUs (AMD EPYC).", "r²SCAN single point with electric field gradients (6 atoms, 1,820 k-points): 39 s on 4 vCPUs (AMD EPYC).", "r²SCAN single point (6 atoms, 840 k-points): 31 s on 4 vCPUs (AMD EPYC).", "Together these used 10 vCPU-minutes."]}}